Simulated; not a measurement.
{"property": "core-level binding energies and their shifts (XPS)", "surface": "bare NiSi(010), in the setting Pnma, whose b is the shortest axis", "species": "MoO2Cl2 (dichlorodioxomolybdenum), adsorbed whole. Its Mo is bonded to 2 Ni and 2 Si of the surface; 2 of its O are each bonded to 1 Si of the surface; 1 of its Cl is bonded to 1 Ni of the surface; 1 of its Cl is bonded to 1 Si of the surface.", "structure_from": "r²SCAN+rVV10 in our DFT code relaxed it, after a search with a learned potential. It's the lowest structure found in which the adsorbate stays whole, and its reactions, which may lead lower, weren't searched for. In that functional it lies at -3.96 eV from the clean slab and the free adsorbate.", "series": ["Core levels after adsorption of compounds of Mo on bare NiSi(010), in the setting Pnma, whose b is the shortest axis, changing the ligands", "Core levels after adsorption of MoO2Cl2 on bare silicides and aluminides, changing the compound"], "slab": "The slab was cut from the bulk crystal, with 5 atomic layers. The lowest 2 are held at the bulk's places. Here its cell has 40 Ni, 40 Si, Mo, 2 O and 2 Cl in all, on 1.13 nm², which makes 0.89 of the added species per nm². This five-layer slab takes a (1×2) distortion of up to 0.5 Å, which is calculated and not a measured one, and an adsorbate can change it. The clean face is metastable, as a rearranged form of a slab of 80 atoms lies about 0.1 eV lower in r²SCAN+rVV10.", "definition": "A binding energy is the energy that takes one electron out of that atom's core shell, with the other electrons relaxed and the nuclei held, as in the main line of an X-ray photoelectron spectrum (XPS). It counts from the Fermi level. For a shift from a gas, the clean face's work function is added. A shift is this line less the other, so that a positive one is a higher binding energy. Its initial-state part is the change in the depth of the shell's Kohn–Sham level without a hole, and its final-state part is the rest, which is negative where the hole is better screened. Satellites, multiplets and vibrations are left out.", "method": "Plane-wave PAW DFT in VASP 6.6.1, in r²SCAN, RPBE and PBEsol, all on that one structure, with a cutoff of 450 eV, real-space projectors, Gaussian smearing of 0.15 eV, a shifted 3×3 mesh, and the Coulomb kernel cut off across the vacuum. The PAW files are Ni, Si_GW, Mo_sv, O and Cl_GW. Each energy is the difference of two self-consistent total energies, with and without the hole (ΔSCF). The hole is spherical and has no spin, and the rest of the core is frozen. The runs have no spin. The electron goes to the Fermi level. Our own classical correction, for a charge and its mirror image with the calculated dipole, takes out the repulsion of the hole's periodic images. Charges are Bader's, from critic2, and count the hole's own. They're only a rough guide to a shift, since a hole makes its atom's basin swell, and the border between two atoms of one element moves easily. So a species' gain of Bader electrons overstates what the hole draws from the slab, most of all where its atom is bonded to the surface. A bond here is a distance within about 0.4 Å of the sum of two covalent radii.", "scale": "The calculation gives only differences, so each functional is made to match one measured line of each element, which no shift depends on: Mo 3d5/2 at 227.9 eV from the Fermi level in molybdenum (as given by the X-Ray Data Booklet); Cl 2p3/2 at 207.39 eV in HCl gas (as given by Beach, 1985); O 1s at 539.9 eV in H2O gas (as given by Ozaki et al., 2016); Ni 2p3/2 at 852.8 eV from the Fermi level in NiAl (as given by Hsu et al., 1988); Si 2p3/2 at 107.1 eV in SiH4 gas (our estimate from the 107.3 eV that Ozaki et al., 2016 give for Si 2p, which we take for the doublet's centre).", "known_errors": "Our lab check was on faces of metals, clean and with atoms or small molecules. r²SCAN missed 19 measured shifts of the substrate's own top atoms by 0.07 eV on average, or 20% of their mean size (RPBE by 0.06 eV and PBEsol by 0.06 eV), and by 0.1 at most, and had the right sign in 15 of the 15 of 0.2 eV or more. It missed 34 binding energies by 0.20 eV on average, or 0.05% (RPBE by 0.26 eV and PBEsol by 0.27 eV), and by 0.7 at most. In a change of those from one species or surface to another it missed by 0.29 eV, or 23% of the changes' mean size. That met our own marks. It had no case like this one, with such a species on this sort of substrate, so these values' errors may be larger. A transition metal's own line in a compound is less sure: r²SCAN missed 6 measured shifts of Ti, Cr, Fe and Co between gases by 0.45 eV on average, or 18% (HSE06 by 0.30 eV). The scale of Mo and Ni is set in a metallic crystal, and carries over to other materials less well. On such scales r²SCAN's binding energies of gases were off from measurements by -0.1 to +0.1 eV for Sn, -1.2 to -0.3 eV for Ti, -1.1 to -0.3 eV for Cr, +0.3 to +0.4 eV for Fe and +0.2 to +0.9 eV for Co (at most 0.3%), and no other element was tested. A distance between such a line and another element's has that error too, and shifts between like compounds should be surer. On the molecules by which we chose the PAW files, r²SCAN's shifts differed on average from those of all-electron PySCF, whose whole core relaxes, by 0.17 eV for Mo (3%; 4 molecules; 0.04 eV in the final-state part alone), 0.09 eV for Cl (3%; 7 molecules; 0.03 eV in the final-state part alone), 0.03 eV for O (2%; 8 molecules; 0.05 eV in the final-state part alone), 0.08 eV for Ni (8%; 3 molecules; 0.23 eV in the final-state part alone) and 0.18 eV for Si (7%; 6 molecules; 0.11 eV in the final-state part alone). In tests on Al, Cu or Ru, a line moved by 0.02 eV on average and 0.07 at most with the holes twice as far apart, at the same coverage (6 holes, in PBEsol); by 0.01 eV on average and 0.02 at most with a finer k-mesh (6 holes, in PBEsol); by 0.04 eV on average and 0.14 at most with a cutoff of 600 eV and exact projectors (6 holes, in r²SCAN). At the top of a tall species the holes' distance moved one by 0.11 eV. No thicker slab of a metal was tested. No shift of a surface species from a free molecule was checked against measurements, and such a one also has the error of the face's vacuum level. The lines are for this coverage, and include the field of the species in the other cells. In three PBEsol tests outside metals, a quarter of the coverage moved a line by 0.14 to 0.37 eV, or 14 to 27% of the species' change to the vacuum level. A line also depends on its structure: bonds 0.02 Å shorter moved one molecule's Hf 4f by 0.22 eV.", "not_calculated": "The lines of 1 further sort of atom in or beside the species.", "substrate": {"about": "Its own lines are of a hole in a supercell of 96 atoms of the bulk crystal, at the slab's calculated lattice. The scales' crystals have lattices of their own, so even a pure metal's line can differ a little from the one that sets its scale.", "binding_energy_eV": {"Ni 2p3/2": {"r²SCAN": 853.74, "RPBE": 853.68, "PBEsol": 853.66}, "Si 2p3/2": {"r²SCAN": 99.57, "RPBE": 99.68, "PBEsol": 99.77}}, "clean_face's_work_function_eV": {"r²SCAN": 4.72, "RPBE": 4.54, "PBEsol": 4.73}, "work_function_with_the_species_in_r²SCAN_eV": 5.0}, "lines": [{"line": "Mo 3d5/2", "atom": "Mo1", "which_is": "Mo in MoO2Cl2, bonded to 2 O and 2 Cl, and to 2 Si and 2 Ni of the surface", "atoms_like_it_with_itself": 1, "bond_lengths_ang": {"O": [1.89, 1.93], "Cl": [2.37, 2.65], "surface Si": [2.56, 2.79], "surface Ni": [2.62, 2.95]}, "height_over_the_clean_face's_outermost_heavy_atom_ang": 1.4, "binding_energy_eV": {"r²SCAN": 228.84, "RPBE": 228.72, "PBEsol": 228.71}, "shifts": [{"from": "free MoO2Cl2's Mo bonded to 2 O and 2 Cl", "eV": {"r²SCAN": -6.06, "RPBE": -5.9, "PBEsol": -5.7}, "initial-state_part_in_r²SCAN_eV": -1.92, "final-state_part_in_r²SCAN_eV": -4.14}], "in_r²SCAN": {"bader_charge_without_and_with_the_hole_e": [1.56, 1.14], "species'_gain_of_bader_electrons_with_the_hole": 1.25, "correction_for_the_hole's_images_already_included_eV": 0.0}}, {"line": "Cl 2p3/2", "atom": "Cl2", "which_is": "Cl in MoO2Cl2, bonded to Mo, and to Si of the surface", "atoms_like_it_with_itself": 1, "bond_lengths_ang": {"Mo": [2.65], "surface Si": [2.17]}, "height_over_the_clean_face's_outermost_heavy_atom_ang": 2.1, "binding_energy_eV": {"r²SCAN": 198.94, "RPBE": 198.96, "PBEsol": 199.0}, "shifts": [{"from": "free MoO2Cl2's Cl bonded to Mo", "eV": {"r²SCAN": -2.89, "RPBE": -2.93, "PBEsol": -2.84}, "initial-state_part_in_r²SCAN_eV": -0.44, "final-state_part_in_r²SCAN_eV": -2.45}], "in_r²SCAN": {"bader_charge_without_and_with_the_hole_e": [-0.7, -0.08], "species'_gain_of_bader_electrons_with_the_hole": 0.52, "correction_for_the_hole's_images_already_included_eV": -0.02}}, {"line": "O 1s", "atom": "O3", "which_is": "O in MoO2Cl2, bonded to Mo, and to Si of the surface", "atoms_like_it_with_itself": 2, "bond_lengths_ang": {"Mo": [1.93], "surface Si": [1.66]}, "height_over_the_clean_face's_outermost_heavy_atom_ang": 1.4, "binding_energy_eV": {"r²SCAN": 530.01, "RPBE": 530.06, "PBEsol": 530.24}, "shifts": [{"from": "free MoO2Cl2's O bonded to Mo", "eV": {"r²SCAN": -3.66, "RPBE": -3.66, "PBEsol": -3.49}, "initial-state_part_in_r²SCAN_eV": -1.16, "final-state_part_in_r²SCAN_eV": -2.5}], "in_r²SCAN": {"bader_charge_without_and_with_the_hole_e": [-1.31, -0.86], "species'_gain_of_bader_electrons_with_the_hole": 0.71, "range_of_the_like_atoms'_initial-state_shifts_from_this_one_eV": [0.0, 0.21], "correction_for_the_hole's_images_already_included_eV": 0.0}}, {"line": "Cl 2p3/2", "atom": "Cl4", "which_is": "Cl in MoO2Cl2, bonded to Mo, and to Ni of the surface", "atoms_like_it_with_itself": 1, "bond_lengths_ang": {"Mo": [2.37], "surface Ni": [2.29]}, "height_over_the_clean_face's_outermost_heavy_atom_ang": 2.6, "binding_energy_eV": {"r²SCAN": 198.59, "RPBE": 198.66, "PBEsol": 198.69}, "shifts": [{"from": "free MoO2Cl2's Cl bonded to Mo", "eV": {"r²SCAN": -3.23, "RPBE": -3.23, "PBEsol": -3.15}, "initial-state_part_in_r²SCAN_eV": -0.64, "final-state_part_in_r²SCAN_eV": -2.59}], "in_r²SCAN": {"bader_charge_without_and_with_the_hole_e": [-0.52, -0.01], "species'_gain_of_bader_electrons_with_the_hole": 0.7, "correction_for_the_hole's_images_already_included_eV": -0.03}}, {"line": "Ni 2p3/2", "atom": "Ni5", "which_is": "surface Ni bonded to 4 Si, and to Cl and Mo of the species", "atoms_like_it_with_itself": 1, "bond_lengths_ang": {"Si": [2.25, 2.26, 2.34, 2.4], "species Cl": [2.29], "species Mo": [2.62]}, "height_over_the_clean_face's_outermost_heavy_atom_ang": 0.4, "binding_energy_eV": {"r²SCAN": 852.9, "RPBE": 852.87, "PBEsol": 852.88}, "shifts": [{"from": "the substrate's own line", "eV": {"r²SCAN": -0.84, "RPBE": -0.81, "PBEsol": -0.79}, "initial-state_part_in_r²SCAN_eV": -0.78, "final-state_part_in_r²SCAN_eV": -0.06}], "in_r²SCAN": {"bader_charge_without_and_with_the_hole_e": [-0.4, -0.01], "correction_for_the_hole's_images_already_included_eV": 0.0}}, {"line": "Si 2p3/2", "atom": "Si6", "which_is": "surface Si bonded to 4 Ni and Si, and to Cl and Mo of the species", "atoms_like_it_with_itself": 1, "bond_lengths_ang": {"Ni": [2.38, 2.38, 2.4, 2.55], "Si": [2.52], "species Cl": [2.17], "species Mo": [2.56]}, "height_over_the_clean_face's_outermost_heavy_atom_ang": 0.1, "binding_energy_eV": {"r²SCAN": 100.03, "RPBE": 100.07, "PBEsol": 100.16}, "shifts": [{"from": "the substrate's own line", "eV": {"r²SCAN": 0.47, "RPBE": 0.4, "PBEsol": 0.39}, "initial-state_part_in_r²SCAN_eV": 0.34, "final-state_part_in_r²SCAN_eV": 0.13}], "in_r²SCAN": {"bader_charge_without_and_with_the_hole_e": [0.69, -0.02], "correction_for_the_hole's_images_already_included_eV": 0.0}}, {"line": "Ni 2p3/2", "atom": "Ni7", "which_is": "surface Ni bonded to 6 Si, and to Mo of the species", "atoms_like_it_with_itself": 1, "bond_lengths_ang": {"Si": [2.29, 2.3, 2.33, 2.38, 2.39, 2.53], "species Mo": [2.95]}, "height_over_the_clean_face's_outermost_heavy_atom_ang": -1.3, "binding_energy_eV": {"r²SCAN": 853.54, "RPBE": 853.48, "PBEsol": 853.47}, "shifts": [{"from": "the substrate's own line", "eV": {"r²SCAN": -0.2, "RPBE": -0.2, "PBEsol": -0.2}, "initial-state_part_in_r²SCAN_eV": -0.2, "final-state_part_in_r²SCAN_eV": 0.0}], "in_r²SCAN": {"bader_charge_without_and_with_the_hole_e": [-0.59, -0.18], "correction_for_the_hole's_images_already_included_eV": 0.0}}, {"line": "Si 2p3/2", "atom": "Si8", "which_is": "surface Si bonded to 6 Ni and Si, and to Mo of the species", "atoms_like_it_with_itself": 1, "bond_lengths_ang": {"Ni": [2.29, 2.32, 2.34, 2.38, 2.62, 2.69], "Si": [2.49], "species Mo": [2.79]}, "height_over_the_clean_face's_outermost_heavy_atom_ang": -1.1, "binding_energy_eV": {"r²SCAN": 99.5, "RPBE": 99.62, "PBEsol": 99.71}, "shifts": [{"from": "the substrate's own line", "eV": {"r²SCAN": -0.06, "RPBE": -0.06, "PBEsol": -0.06}, "initial-state_part_in_r²SCAN_eV": -0.08, "final-state_part_in_r²SCAN_eV": 0.02}], "in_r²SCAN": {"bader_charge_without_and_with_the_hole_e": [0.36, -0.45], "correction_for_the_hole's_images_already_included_eV": 0.0}}], "agreement_of_the_functionals": {"shifts_whose_sign_they_agree_on": 7, "shifts_whose_sign_they_disagree_on": 0, "other_shifts_within_0.1_eV_of_zero_in_one_or_more": 1, "their_mean_span": "0.10 eV, or 5% of the shifts' mean size"}, "clean_face's_top_atoms'_binding_energies_in_r²SCAN_eV": ["Si bonded to 4 Ni and Si, 0.0 Å deep: 98.99", "Ni bonded to 4 Si, 0.0 Å deep: 852.90", "Si bonded to 5 Ni, 0.0 Å deep: 99.49", "Ni bonded to 5 Si, 0.1 Å deep: 852.82", "Ni bonded to 6 Si, 1.4 Å deep: 853.49", "Si bonded to 6 Ni and Si, 1.7 Å deep: 99.35", "Ni bonded to 6 Si, 2.0 Å deep: 853.55"], "structure": {"about": "In Å, with z along the outward normal. The atoms with lines are numbered, and the rest of the species and the slab's nearest atoms follow.", "cell_ang": [[10.179, 0.0, 0.0], [0.0, 11.095, 0.0], [0.0, 0.0, 20.0]], "atoms": ["Mo1 0.00 0.00 0.00", "Cl2 2.55 -0.28 0.66", "O3 -1.92 -0.02 0.02", "Cl4 0.22 2.02 1.22", "Ni5 0.65 2.33 -1.01", "Si6 2.13 0.47 -1.34", "Ni7 0.70 -0.82 -2.74", "Si8 -0.60 1.04 -2.51", "O 0.08 -1.89 0.16", "Si -2.72 0.41 -1.37", "Si -0.24 -2.51 -1.34", "Si -0.26 4.31 -1.54", "Si 1.48 2.79 -3.06", "Si -0.22 -1.81 -4.60", "Ni -1.96 2.69 -1.58", "Si 1.66 -2.95 -2.85", "Ni 0.59 1.27 -4.56", "Ni 3.18 2.58 -1.60", "Si 4.14 0.88 -2.80", "Si 2.29 -0.21 -4.60", "Ni 3.25 -1.29 -2.81", "Ni -1.80 -1.27 -2.84", "Ni -1.95 1.97 -4.65", "Si 2.37 -6.15 -1.48", "Si -2.77 -0.20 -4.60", "Ni -1.97 -3.95 -1.42", "Ni 0.63 -4.63 -1.63", "Si -0.23 3.38 -4.88", "Si -3.53 2.79 -3.16", "Ni -4.49 1.80 -1.47", "Ni -1.83 4.24 -3.53"]}, "run_times": ["the ground state of a slab in VASP, in PBEsol and then RPBE and then r²SCAN (85 atoms): 1,040 s on 16 vCPUs (AMD EPYC).", "a core hole of a slab in VASP, in PBEsol and then RPBE and then r²SCAN, 8 runs (85 atoms): 1,063 to 4,377 s each on 16 vCPUs (AMD EPYC, Intel Xeon)."]}